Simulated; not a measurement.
{"formula": "LaTiSi3", "space_group": "P6_3/mmc", "property": "plasma frequency and Fermi velocity", "method": {"name": "r²SCAN", "program": "The DFT code and BoltzTraP2 26.3.1", "known_error": "In our tests on 28 metals, its plasma frequencies missed the measured ones by 13% in the median and were mostly too high, most of all in the magnets Fe and FeSn, at 1.7 and 2.6 times the measured."}, "notes": ["BoltzTraP2 interpolated the bands from 3887 irreducible k-points. The sums over the Fermi surface are at 300 K, without spin–orbit coupling. The plasma frequency is Drude's, unscreened. All electrons are taken to have one mean free path λ, which isn't calculated. Correlations that make electrons heavier are left out."], "structure": {"cell": {"a": 6.155, "c": 5.888}, "sites": [["La", "2c", "1/3", "2/3", 0.25], ["Ti", "2a", 0, 0, 0], ["Si", "6h", 0.7979, 0.5958, 0.25]], "relaxed_in": "r²SCAN", "starting_structure": "a calculated one from the Alexandria database"}, "values": {"plasma_frequency_eV": 2.99, "rms_fermi_velocity_1e5_m_per_s": 4.89, "resistivity_times_mean_free_path_1e-16_ohm_m2": 29.1, "lowest_plasma_frequency_eV": 2.96, "highest_plasma_frequency_eV": 3.04, "resistivity_times_mean_free_path_along_best_axis_1e-16_ohm_m2": 28.7, "resistivity_times_mean_free_path_along_worst_axis_1e-16_ohm_m2": 29.9}, "ground_state": {"method": "r²SCAN", "program": "dft", "energy_above_hull_meV_per_atom": 25, "magnetic_order": "none"}, "notes_on_the_results": {"notes": ["The plasma frequency is 2.96 eV in the ab plane and 3.04 along c, with a root mean square of 2.99. On their own k-mesh, these sums have 0.28 states per eV and atom at the Fermi level.", "The resistivity times λ is 28.7 × 10⁻¹⁶ Ω m² in the ab plane and 29.9 along c, with a harmonic mean of 29.1."]}, "run_times": {"this_property": ["r²SCAN single point with band energies (10 atoms, 7×7×7 k-mesh, bands at 50 k-points): 16 s on 4 vCPUs (AMD EPYC).", "r²SCAN single point with band energies, 11 runs (10 atoms, 7×7×7 k-mesh): from 6 s (bands at 96 k-points) to 34 s (bands at 1,944 k-points) on 16 vCPUs (AMD EPYC), summing to 3.0 min.", "BoltzTraP2, band interpolation and Boltzmann transport, 5 runs (10 atoms): from 3 s (4 bands, 50 irreducible k-points) to 16 s (5 bands, 1,456 irreducible k-points) on 4 vCPUs (Intel Xeon), summing to 31 s.", "BoltzTraP2, band interpolation and Boltzmann transport (10 atoms, 5 bands, 3,887 irreducible k-points): 99 s on 32 vCPUs (AMD EPYC).", "Together these used 1.7 vCPU-hours."]}}